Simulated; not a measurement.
{"formula": "NiIrGa", "space_group": "C2/m", "property": "Bader charges", "method": {"name": "r²SCAN, with Bader's analysis of the density", "program": "our DFT code", "known_error": "In our tests on over 100 crystals, our DFT code's and VASP's mean charges of an element differed by 0.01 e in the median, and by about 0.3 e at most, in perchlorates, where our DFT code's match a calculation with all the electrons."}, "notes": ["Sites are numbered by element in the order of the structure's list, and are given only where an element's atoms differ by 0.05 e or more.", "A Bader charge is not an oxidation state: in a salt it's usually smaller, and in an alloy it also counts how the atoms share the space.", "Our own script averages the atoms' charges, and gives any maximum of the density on a bond between two like atoms of a non-metal or metalloid to those atoms.", "Electrons between the atoms, as in an electride, count as an atom's unless the density has a maximum there.", "The values leave out spin–orbit coupling.", "The remaining notes are on the crystal's structure and ground state.", "r²SCAN can give a metal moments that are too large, or that the real one lacks, and can choose the wrong order."], "structure": {"cell": {"a": 7.896, "b": 3.875, "c": 5.157, "beta": 101.46}, "sites": [["Ni", "2a", 0, 0, 0], ["Ni", "2c", 0, 0, 0.5], ["Ir", "4i", 0.3314, 0, 0.1779], ["Ga", "4i", 0.3413, 0, 0.6764]], "relaxed_in": "r²SCAN", "starting_structure": "a calculated one from the Alexandria database"}, "values": {"mean_charges_e": {"Ni": 0.13, "Ir": -0.84, "Ga": 0.71}, "charges_of_unlike_sites_e": {"Ni1": 0.22, "Ni2": 0.04}, "mean_basin_volumes_Å3": {"Ni": 10.7, "Ir": 17.6, "Ga": 10.4}}, "ground_state": {"method": "r²SCAN", "program": "our DFT code", "energy_above_hull_meV_per_atom": 17, "magnetic_order": "ferromagnetic"}, "run_times": {"this_property": ["Our DFT code, r²SCAN single point with Bader charges (6 atoms, 1,470 k-points, spin-polarised): 48 s on 16 vCPUs (AMD EPYC)."]}}